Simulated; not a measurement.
{"material": "amorphous SiO₂/largely crystalline HfO₂ with an oxide layer of 75% Rb and 25% Ta", "family": "dipole layers between amorphous silica and largely crystalline hafnia", "design": {"dopant": "Ta", "codopant": "Rb", "share": 75}, "added_cations_1e14_per_cm2": {"Rb": 5.44, "Ta": 1.81}, "method": "Learned potentials made this structure. NEP89 quenched the two films, and PET-MAD relaxed them, and then, with every mass set to 25 u, melted the middle of the stack at 5000 K, held it at 3200 K for 4.5 ps, cooled it to 1400 K in 9 ps and then to 100 K, and relaxed it. r²SCAN at 500 eV (PAW, Γ point, dipole correction) then relaxed it for up to 12 steps, towards 0.12 eV/Å. Atoms tagged 0 stayed where the potentials put them, and those tagged 2 moved as one body. The undoped stacks' and crystalline oxides' values were calculated beforehand in the DFT code, with the same PAW files. A threshold shift is the vacuum step of a blank, which is the same stack with a layer of HfO₂, less this stack's.", "check_against_measurements": "This method missed its check: for six elements, differences between mean shifts were 0.32 V off, where 0.25 was allowed and predicting no change gives 0.44. That supports a large change's direction, and not its size. The other quantities are unchecked. No measured shift was compared for Rb.", "limits": "There is no silicon channel, gate metal or fixed charge, and the layer was put at the interface by hand. The potentials have no explicit long-range electrostatics. PET-MAD's energies favour large dipoles more than r²SCAN's do, so it probably exaggerates differences between layers. The slab's free faces can set its gap. The melt's height is fixed by an assumed volume for each oxide, which the added thickness mostly repeats.", "note": "This is one small glass. Its step scatters from glass to glass by 0.6 to 1.2 V, depending on the layer, so only the mean of many is a prediction. A state's shares are as the DFT code divides it among the atoms, and another division would give other shares.", "zero_of_the_shifts": "The blank only adds HfO₂ to HfO₂, which should shift nothing, yet its vacuum step lies 0.26 ± 0.05 V from that of the stack with no layer, for an unknown cause. So the zero of these shifts is unsure by about that much, and those from the blank were mostly more negative than the measured ones.", "threshold_shift_of_all_cells_V": {"mean": -1.514, "standard_error": 0.102, "cells": 122, "mean_from_the_stack_with_no_layer": -1.242}, "r2SCAN": {"vacuum_step_hafnia_less_silica_eV": 0.641, "slab_gap_eV": 3.387, "highest_filled_state_shares": {"O": 0.95, "Si": 0.0, "Hf": 0.05, "Rb": 0.0, "Ta": 0.0}, "lowest_empty_state_shares": {"O": 0.66, "Si": 0.24, "Hf": 0.03, "Rb": 0.07, "Ta": 0.0}, "threshold_shift_V": -1.812, "largest_force_left_eV_per_angstrom": 0.1, "dopants": {"Rb": {"effective_coordination_number": 5.53, "oxygen_bond_angstrom": 2.908, "share_of_its_oxygens_on_Si": 0.52, "share_of_its_oxygens_on_Hf": 0.44}, "Ta": {"effective_coordination_number": 4.52, "oxygen_bond_angstrom": 1.912, "share_of_its_oxygens_on_Si": 0.0, "share_of_its_oxygens_on_Hf": 0.78}}, "Si_O_Si_bridges": 46, "oxygens_on_one_Si": 4, "O_O_bonds": 0}, "structure_from_the_learned_potentials": {"cell_angstrom": [10.5, 10.5, 29.0], "elements": "O O O O O Si Si O O O O O O O Si O O Si O O O Si Si Si Si O O Si O O O Si O Si O O O O O O O Si O O O Si O Si O O Si Si O O Si O Si O O Si Si O O O Si O Si O O Si O Si Hf Hf Hf Hf Hf O O O O Hf O O Hf O Hf Hf Hf O O O O Hf O Hf O O O O O O O O O O O O O O O Hf Hf O Hf O Hf O O O Hf O Hf O O O O Hf O Hf O Hf Hf Hf O O O O O O O O O Hf Rb Rb Rb O Rb O O O Rb O Ta O Ta O O Rb", "tags": "1110111100111110000111101000101100000110110110000100000100101100011000012121212121222121221112221112222122112112122122121111221111112122122122111111111111111111", "positions_angstrom": [[3.144, 8.693, 12.403], [2.507, 7.547, 10.151], [2.226, 4.506, 9.736], [6.349, 4.383, 5.505], [6.91, 9.102, 8.847], [3.344, 7.285, 11.555], [2.092, 4.682, 13.076], [4.942, 7.174, 11.367], [3.03, 7.819, 5.858], [0.044, 4.913, 8.236], [10.449, 0.45, 9.47], [6.368, 3.09, 12.488], [8.083, 0.304, 10.515], [7.004, 5.367, 11.308], [2.202, 9.84, 11.765], [4.617, 9.996, 6.026], [5.6, 1.878, 5.512], [1.66, 4.864, 8.292], [2.139, 3.711, 7.26], [2.874, 4.625, 14.448], [7.351, 8.095, 11.203], [6.147, 3.889, 11.163], [2.49, 8.852, 9.162], [7.954, 4.515, 5.77], [6.388, 6.782, 10.79], [3.749, 8.804, 8.206], [10.024, 2.492, 7.191], [2.183, 3.877, 5.639], [6.414, 2.965, 9.788], [4.959, 3.397, 7.585], [0.581, 9.467, 11.866], [9.404, 1.354, 10.3], [3.728, 3.622, 5.209], [8.817, 10.15, 5.906], [9.662, 0.844, 5.174], [1.021, 2.878, 5.044], [1.15, 9.013, 8.204], [4.662, 4.521, 10.83], [6.4, 6.602, 9.174], [2.187, 6.271, 7.697], [0.514, 4.787, 13.135], [3.321, 3.636, 10.593], [5.723, 0.973, 7.984], [9.337, 8.596, 9.674], [2.614, 10.09, 10.218], [6.803, 7.678, 8.056], [1.872, 5.429, 5.23], [10.202, 9.527, 8.688], [5.679, 7.827, 6.887], [3.879, 2.336, 9.723], [5.149, 3.364, 5.957], [10.038, 2.383, 5.563], [9.385, 9.998, 7.407], [8.171, 4.303, 7.385], [5.798, 0.552, 6.402], [2.627, 6.082, 12.268], [9.48, 3.697, 8.133], [8.848, 3.365, 5.023], [9.952, 1.466, 11.851], [4.233, 8.568, 6.692], [7.878, 9.225, 10.13], [9.244, 2.838, 9.577], [7.244, 10.468, 6.022], [8.555, 5.945, 5.253], [9.135, 7.288, 5.972], [2.625, 3.428, 12.029], [5.263, 2.361, 8.795], [8.223, 7.359, 7.331], [0.26, 7.228, 6.15], [1.817, 6.752, 6.185], [8.934, 8.699, 5.171], [0.335, 0.385, 12.726], [0.914, 1.35, 23.54], [5.37, 5.248, 19.828], [3.509, 3.1, 22.456], [2.221, 6.976, 19.035], [8.757, 6.6, 22.432], [8.782, 2.998, 20.384], [2.392, 4.849, 22.16], [7.95, 10.048, 16.075], [7.637, 4.851, 22.148], [6.594, 0.515, 17.262], [4.88, 3.104, 23.929], [7.322, 10.094, 23.966], [6.174, 1.348, 23.552], [1.233, 3.114, 17.067], [3.51, 6.602, 22.453], [9.807, 8.294, 19.77], [8.755, 10.1, 22.431], [2.066, 3.098, 23.977], [6.227, 2.268, 19.042], [0.756, 3.75, 19.701], [6.39, 10.374, 19.412], [6.174, 4.85, 23.549], [10.124, 3.1, 23.907], [0.918, 4.847, 23.542], [2.516, 5.288, 18.016], [1.202, 8.923, 19.252], [4.487, 0.331, 17.714], [4.919, 1.356, 21.97], [4.919, 8.35, 21.969], [7.323, 6.6, 23.963], [2.065, 6.6, 23.969], [3.423, 8.287, 18.053], [7.638, 8.349, 22.145], [10.166, 1.353, 21.951], [5.076, 4.589, 17.982], [7.276, 4.771, 19.344], [10.167, 8.354, 21.952], [7.225, 5.778, 16.475], [8.9, 10.069, 20.314], [6.176, 8.347, 23.547], [7.718, 7.737, 16.677], [7.322, 3.101, 23.965], [0.918, 8.351, 23.54], [3.558, 6.452, 20.335], [3.507, 10.103, 22.452], [4.878, 10.103, 23.924], [6.082, 8.78, 17.255], [2.064, 10.1, 23.973], [2.182, 10.046, 17.891], [9.151, 3.988, 17.795], [7.884, 1.29, 19.909], [9.413, 2.457, 15.417], [10.125, 6.601, 23.907], [4.878, 6.602, 23.929], [0.334, 0.535, 17.244], [5.131, 8.779, 19.124], [8.713, 6.685, 20.377], [6.901, 3.999, 17.476], [3.716, 3.287, 20.111], [9.401, 4.858, 19.72], [8.755, 3.101, 22.432], [4.453, 1.342, 19.579], [2.391, 1.352, 22.157], [10.166, 4.848, 21.954], [1.42, 8.989, 16.346], [2.393, 8.354, 22.159], [4.917, 4.855, 21.97], [1.99, 0.682, 12.694], [10.122, 10.106, 23.906], [7.638, 1.349, 22.154], [0.312, 6.422, 19.214], [10.032, 9.551, 15.883], [10.292, 6.53, 11.293], [7.554, 1.006, 13.664], [0.574, 5.66, 15.848], [9.146, 7.837, 15.276], [8.382, 4.573, 13.858], [2.541, 1.529, 18.688], [5.96, 7.066, 19.452], [8.46, 1.334, 18.019], [4.251, 6.466, 15.828], [10.217, 0.059, 14.145], [9.983, 2.32, 17.072], [3.783, 10.05, 20.231], [2.206, 3.513, 18.702], [6.466, 2.3, 16.329], [9.117, 8.355, 17.896], [4.109, 2.303, 14.367]]}, "structure_after_r2SCAN": {"cell_angstrom": [10.5, 10.5, 29.0], "elements": "O O O O O Si Si O O O O O O O Si O O Si O O O Si Si Si Si O O Si O O O Si O Si O O O O O O O Si O O O Si O Si O O Si Si O O Si O Si O O Si Si O O O Si O Si O O Si O Si Hf Hf Hf Hf Hf O O O O Hf O O Hf O Hf Hf Hf O O O O Hf O Hf O O O O O O O O O O O O O O O Hf Hf O Hf O Hf O O O Hf O Hf O O O O Hf O Hf O Hf Hf Hf O O O O O O O O O Hf Rb Rb Rb O Rb O O O Rb O Ta O Ta O O Rb", "tags": "1110111100111110000111101000101100000110110110000100000100101100011000012121212121222121221112221112222122112112122122121111221111112122122122111111111111111111", "positions_angstrom": [[3.075, 8.626, 12.401], [2.478, 7.519, 10.126], [2.23, 4.491, 9.722], [6.349, 4.383, 5.505], [6.904, 9.104, 8.829], [3.297, 7.233, 11.538], [2.039, 4.603, 13.028], [4.898, 7.161, 11.325], [3.03, 7.819, 5.858], [0.044, 4.913, 8.236], [10.445, 0.454, 9.458], [6.333, 3.073, 12.472], [8.073, 0.298, 10.487], [6.968, 5.365, 11.295], [2.143, 9.788, 11.778], [4.617, 9.996, 6.026], [5.6, 1.878, 5.512], [1.66, 4.864, 8.292], [2.139, 3.711, 7.26], [2.8, 4.532, 14.406], [7.311, 8.094, 11.179], [6.125, 3.884, 11.16], [2.485, 8.843, 9.169], [7.954, 4.515, 5.77], [6.355, 6.776, 10.776], [3.749, 8.804, 8.206], [10.024, 2.492, 7.191], [2.183, 3.877, 5.639], [6.41, 2.969, 9.778], [4.959, 3.397, 7.585], [0.524, 9.42, 11.815], [9.398, 1.347, 10.301], [3.728, 3.622, 5.209], [8.817, 10.15, 5.906], [9.662, 0.844, 5.174], [1.021, 2.878, 5.044], [1.15, 9.013, 8.204], [4.639, 4.496, 10.811], [6.386, 6.596, 9.158], [2.187, 6.271, 7.697], [0.461, 4.701, 13.04], [3.308, 3.601, 10.578], [5.723, 0.973, 7.984], [9.321, 8.591, 9.655], [2.608, 10.064, 10.243], [6.803, 7.678, 8.056], [1.872, 5.429, 5.23], [10.202, 9.527, 8.688], [5.679, 7.827, 6.887], [3.872, 2.31, 9.701], [5.149, 3.364, 5.957], [10.038, 2.383, 5.563], [9.385, 9.998, 7.407], [8.171, 4.303, 7.385], [5.798, 0.552, 6.402], [2.603, 6.009, 12.229], [9.48, 3.697, 8.133], [8.848, 3.365, 5.023], [9.93, 1.429, 11.852], [4.233, 8.568, 6.692], [7.867, 9.221, 10.118], [9.241, 2.833, 9.569], [7.244, 10.468, 6.022], [8.555, 5.945, 5.253], [9.135, 7.288, 5.972], [2.597, 3.356, 11.991], [5.259, 2.357, 8.795], [8.223, 7.359, 7.331], [0.26, 7.228, 6.15], [1.817, 6.752, 6.185], [8.934, 8.699, 5.171], [0.25, 0.304, 12.737], [0.712, 1.208, 23.437], [5.181, 5.082, 19.751], [3.306, 2.958, 22.352], [2.027, 6.848, 18.946], [8.555, 6.458, 22.328], [8.592, 2.855, 20.278], [2.19, 4.707, 22.056], [7.748, 9.884, 15.983], [7.435, 4.709, 22.044], [6.394, 0.361, 17.184], [4.677, 2.962, 23.825], [7.119, 9.953, 23.862], [5.971, 1.207, 23.448], [1.067, 2.975, 16.962], [3.307, 6.46, 22.349], [9.62, 8.148, 19.687], [8.553, 9.958, 22.328], [1.864, 2.956, 23.873], [6.051, 2.114, 18.909], [0.577, 3.605, 19.587], [6.165, 10.251, 19.354], [5.972, 4.708, 23.445], [9.922, 2.958, 23.804], [0.716, 4.706, 23.438], [2.325, 5.167, 17.918], [1.012, 8.781, 19.172], [4.296, 0.219, 17.594], [4.717, 1.214, 21.866], [4.717, 8.208, 21.865], [7.12, 6.458, 23.859], [1.862, 6.459, 23.865], [3.256, 8.156, 17.99], [7.436, 8.208, 22.041], [9.964, 1.212, 21.847], [4.885, 4.431, 17.893], [7.074, 4.602, 19.26], [9.964, 8.212, 21.849], [7.036, 5.65, 16.406], [8.689, 9.91, 20.197], [5.973, 8.206, 23.443], [7.538, 7.612, 16.585], [7.12, 2.959, 23.861], [0.716, 8.209, 23.436], [3.361, 6.316, 20.232], [3.305, 9.961, 22.348], [4.676, 9.961, 23.82], [5.914, 8.643, 17.23], [1.861, 9.959, 23.869], [2.014, 9.908, 17.838], [8.972, 3.85, 17.69], [7.702, 1.143, 19.814], [9.289, 2.324, 15.308], [9.923, 6.459, 23.803], [4.676, 6.46, 23.825], [0.166, 0.393, 17.162], [4.95, 8.612, 19.097], [8.514, 6.545, 20.264], [6.707, 3.841, 17.399], [3.54, 3.155, 20.008], [9.209, 4.713, 19.63], [8.553, 2.959, 22.329], [4.268, 1.202, 19.482], [2.188, 1.211, 22.054], [9.964, 4.707, 21.851], [1.244, 8.808, 16.286], [2.191, 8.212, 22.055], [4.714, 4.713, 21.866], [1.908, 0.598, 12.742], [9.92, 9.964, 23.802], [7.435, 1.208, 22.05], [0.127, 6.28, 19.135], [9.865, 9.366, 15.867], [10.207, 6.558, 11.394], [7.433, 0.945, 13.668], [0.464, 5.549, 15.802], [8.966, 7.681, 15.171], [8.306, 4.53, 13.9], [2.359, 1.397, 18.594], [5.775, 6.898, 19.392], [8.285, 1.198, 17.92], [4.11, 6.348, 15.875], [10.086, -0.098, 14.104], [9.812, 2.182, 16.98], [3.562, 9.911, 20.111], [2.035, 3.382, 18.6], [6.288, 2.146, 16.225], [8.977, 8.229, 17.767], [3.912, 2.17, 14.514]]}, "run_times": ["melt and quench of 2 cells with the learned potential PET-MAD, 64 runs (160 atoms): 2,483 to 6,581 s each on 4 vCPUs (AMD EPYC, Intel Xeon).", "r²SCAN relaxation, 122 runs (160 atoms): 119 to 1,539 s each on 16 vCPUs (AMD EPYC, Intel Xeon).", "HSE06 single point, 3 runs (160 atoms): 380 to 467 s each on 16 vCPUs (AMD EPYC)."]}